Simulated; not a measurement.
{"formula": "BaMoO4", "space_group": "I4_1/a", "property": "the formation energy and the cohesive energy", "method": {"name": "the RPA on formation and cohesion, starting from the crystal as relaxed in r²SCAN", "program": "VASP 6.6.1", "as_run": ["VASP calculated the energy by the RPA, with exact exchange, on r²SCAN's orbitals, for the structure that r²SCAN relaxed, and moved no atom."], "by_quantity": ["formation energy, cohesive energy: RPA"], "in_general": "Exact exchange plus correlation in the random-phase approximation (RPA), on r²SCAN's orbitals, for the relaxed crystal, its elements and most free atoms, without vibrations. It takes metals and magnets. In our tests it missed 41 measured formation enthalpies by 0.05 eV per atom on average, and r²SCAN by 0.07. Twelve light insulators' cohesive energies were 0.1 to 0.4 eV per atom below the measurements in Goldzak et al. (2022). VASP gives the exchange and correlation energies. In a second check, our DFT code repeats them for the crystal and most elements, but no free atom. Our own scripts combine and extrapolate runs with several cutoffs, k-meshes, boxes and frozen cores.", "caveats": ["In our tests the RPA bound most nonmagnetic oxides and fluorides too weakly, usually by under 0.1 eV per atom, and at worst by about 0.2.", "The error is judged from the changes with the k-mesh and from tests against a second program. The cohesive energy's error also has an allowance for the free atoms, which is largest, and partly a guess, for an open d shell. Both errors leave out the RPA's own error.", "The RPA's orbitals, r²SCAN's and not PBEsol's, were chosen here partly because they matched measured energies and volumes slightly better, in tests that may have included this crystal."]}, "notes": ["VASP calculated the energy by the RPA, with exact exchange, on r²SCAN's orbitals, for the structure that r²SCAN relaxed, and moved no atom.", "The error is judged from the changes with the k-mesh and from tests against a second program. The cohesive energy's error also has an allowance for the free atoms, which is largest, and partly a guess, for an open d shell. Both errors leave out the RPA's own error. Between two forms of one formula the elements cancel, which usually leaves an error of 0.01 to 0.025 eV per atom. The calculations went as far as 27 k-points for BaMoO₄."], "structure": {"origin_choice": 2, "cell": {"a": 5.615, "c": 12.761}, "sites": [["Ba", "4a", 0, 0.25, 0.125], ["Mo", "4b", 0, 0.25, 0.625], ["O", "16f", 0.1209, 0.0177, 0.7025]], "relaxed_in": "r²SCAN", "starting_structure": "a measured one from the Crystallography Open Database"}, "values": {"formation_energy_by_the_RPA_in_eV_per_atom": -2.65, "cohesive_energy_by_the_RPA_in_eV_per_atom": 5.64}, "notes_on_the_results": {"notes": ["Formation energy by the RPA: −2.65 ± 0.03 eV per atom, from bcc Ba (space group Im-3m), bcc Mo (space group Im-3m) and O₂ molecules, whose energies were found beforehand. Solid Ba and Mo are as r²SCAN+rVV10 relaxed them.", "r²SCAN itself gives a formation energy of −2.761 eV per atom. In our tests the RPA bound most nonmagnetic oxides and fluorides too weakly, usually by under 0.1 eV per atom, and at worst by about 0.2.", "Cohesive energy by the RPA: 5.64 ± 0.05 eV per atom, from free atoms, without zero-point motion. For comparison, it gives 1.80 for bcc Ba, 6.34 for bcc Mo and 2.46 for O₂ molecules, in eV per atom.", "r²SCAN itself gives a cohesive energy of 5.93 eV per atom. On the same structure as the RPA, exact exchange alone gives 2.7 eV per atom."], "on_the_method": {"uncertainty_of_the_calculation": {"formation energy": "0.03 eV per atom", "cohesive energy": "0.05 eV per atom"}}}, "run_times": {"this_calculation": ["Choice of k-meshes: 1 s on 4 vCPUs (AMD EPYC).", "VASP, r²SCAN ground state, 4 runs (12 atoms): from 44 s (4 k-points) to 2.9 min (6×6×6 k-mesh) on 16 vCPUs (AMD EPYC), summing to 5.3 min.", "VASP, RPA@r²SCAN total energy with its ground state (12 atoms, 4 k-points, 540 eV cutoff, all bands, 360 eV response cutoff): 45 min on 32 vCPUs (AMD EPYC).", "VASP, RPA@r²SCAN total energy at reduced cutoffs with its ground state (12 atoms, 4 k-points, 400 eV cutoff, bands to 220 eV, 150 eV response cutoff): 4.2 min on 16 vCPUs (AMD EPYC).", "VASP, RPA@r²SCAN total energy at reduced cutoffs with its ground state, 2 runs (12 atoms, 400 eV cutoff, bands to 220 eV, 150 eV response cutoff): 12 min (16 k-points) and 20 min (3×3×3 k-mesh) on 32 vCPUs.", "Together these used 44 vCPU-hours."]}}